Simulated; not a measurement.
{"formula": "ZnAs2O4", "space_group": "P2_1/c", "property": "Seebeck coefficient against doping and temperature", "of": {"carriers": "electrons"}, "method": {"name": "Boltzmann equation at a constant relaxation time, on r²SCAN's bands with spin–orbit coupling and without rVV10", "program": "The DFT code and BoltzTraP2 26.3.1", "known_error": "In our only tests with gaps over 1 eV in r²SCAN, on three oxides and TiCoSb, whose gaps reach 2.2 eV, it fell short of all 14 measured coefficients, typically by a third. Our checks add no k-points between the lines that a note describes, so a value can occasionally be off by several times what they show, above all where many bands cross near an edge, as in a supercell."}, "notes": ["Each mass is that of one parabolic band with as many electrons and the same conductivity or Seebeck coefficient.", "While one sign of carrier conducts, the coefficient depends on how the relaxation time changes with energy, and not on its length. The second set of values has scattering in proportion to the density of states, which in doped crystals missed measurements by more, nearly always falling short, and sometimes had the wrong sign.", "Doping only moves the Fermi level in the static crystal's bands, which is crude at 10²¹ per cm³. Phonon drag and polarons are left out, and whether the crystal can be so doped or so heated isn't calculated.", "The remaining notes are on the crystal's structure and ground state.", "The gap in r²SCAN+rVV10 is typically 20 to 30% too narrow, by our tests."], "caution": "Some of these results are doubtful; see the notes after them.", "structure": {"cell": {"a": 4.531, "b": 4.989, "c": 17.469, "beta": 91.07}, "sites": [["Zn", "4e", 0.2452, 0.0122, 0.2487], ["As", "4e", 0.0094, 0.7267, 0.0906], ["As", "4e", 0.4926, 0.7175, 0.9068], ["O", "4e", 0.0093, 0.2346, 0.8091], ["O", "4e", 0.1097, 0.6204, 0.9117], ["O", "4e", 0.3915, 0.6295, 0.0836], ["O", "4e", 0.496, 0.2372, 0.6936]], "relaxed_in": "r²SCAN+rVV10", "starting_structure": "a measured one from the Crystallography Open Database"}, "values": {"net_doping_per_cm3": [1e+18, 1e+19, 1e+20, 1e+21], "seebeck_coefficient_microvolt_per_K": {"300 K": [-605, -407, -212, -62], "600 K": [-684, -486, -290, -118], "900 K": [-736, -538, -341, -159]}, "seebeck_coefficient_with_scattering_by_density_of_states_microvolt_per_K": {"300 K": [-575, -377, -188, -20], "600 K": [-645, -447, -250, -71], "900 K": [-689, -490, -293, -108]}, "seebeck_coefficient_by_axis_microvolt_per_K": {"best conducting": {"300 K": [-601, -403, -207, -77], "600 K": [-667, -468, -311, -138], "900 K": [-759, -561, -364, -178]}, "second": {"300 K": [-616, -418, -224, -45], "600 K": [-705, -507, -271, -94], "900 K": [-711, -513, -315, -130]}, "third": {"300 K": [-530, -332, -135, -22], "600 K": [-604, -406, -210, -50], "900 K": [-662, -464, -268, -106]}}, "conductivity_over_relaxation_time_1e18_per_ohm_m_s": {"300 K": [0.028, 0.28, 2.7, 22], "600 K": [0.024, 0.24, 2.4, 21], "900 K": [0.021, 0.21, 2.1, 19]}, "conductivity_over_relaxation_time_by_axis_1e18_per_ohm_m_s": {"best conducting": {"300 K": [0.045, 0.45, 4.4, 35], "600 K": [0.036, 0.36, 3.5, 35], "900 K": [0.035, 0.35, 3.5, 34]}, "second": {"300 K": [0.036, 0.36, 3.5, 29], "600 K": [0.035, 0.35, 3.5, 26], "900 K": [0.029, 0.29, 2.8, 23]}, "third": {"300 K": [0.0034, 0.033, 0.26, 0.67], "600 K": [0.0016, 0.015, 0.14, 0.6], "900 K": [0.00096, 0.0095, 0.088, 0.52]}}, "fermi_level_above_the_conduction_band_bottom_eV": {"300 K": [-0.12, -0.06, 0.0, 0.14], "600 K": [-0.3, -0.18, -0.05, 0.12], "900 K": [-0.49, -0.31, -0.13, 0.09]}, "conductivity_mass_in_electron_masses": {"300 K": [1.0, 1.0, 1.0, 1.3], "600 K": [1.2, 1.2, 1.2, 1.4], "900 K": [1.3, 1.3, 1.3, 1.5]}, "seebeck_mass_in_electron_masses": {"300 K": [2.4, 2.4, 2.3, 2.1], "600 K": [2.2, 2.2, 2.2, 2.2], "900 K": [2.2, 2.2, 2.2, 2.2]}, "highest_power_factor_over_relaxation_time_1e10_W_per_m_K2_s": {"300 K": 13, "600 K": 29, "900 K": 48}, "doping_at_that_power_factor_per_cm3": {"300 K": 2e+20, "600 K": 7e+20, "900 K": 1e+21}, "seebeck_coefficient_at_that_power_factor_microvolt_per_K": {"300 K": -165, "600 K": -144, "900 K": -159}, "gap_of_these_bands_eV": 3.97}, "ground_state": {"method": "r²SCAN+rVV10", "program": "dft", "energy_above_hull_meV_per_atom": 0, "magnetic_order": "none"}, "notes_on_the_results": {"notes": ["The bands have a gap of 3.97 eV, against a gap of 3.98 eV without spin–orbit coupling.", "The sums count the calculated bands' states within 1.2 eV of the band edges, with BoltzTraP2's limit on the Fermi function's argument (fd._FD_XMAX) set to 60. For the second set, our script finds the mean squared velocity at each energy in bins of 0.005 meV, on up to eight randomly shifted k-meshes.", "BoltzTraP2 interpolated the bands from 2,249 k-points that symmetry leaves distinct, and misses further points near the edges by about 1 meV. The crystal's lattice planes lie up to 17.5 Å apart, so each k-point near a band edge was put on a line of 16 across the zone, at right angles to those planes. As a check, the sums were repeated with lines of half as many, and with a Fourier series that is smoother from one line to the next, each time with other random shifts. That changes the given tables of Seebeck coefficients and conductivities by 1% or less, with a coefficient's size taken as at least 86 μV/K and at most 500.", "The values without an axis are for grains of all orientations side by side. In so low a symmetry the axes are the conductivity's principal ones, which are found anew at each doping and temperature. It can conduct under 5% as well along the third as it does at best, so the coefficient there is of little use.", "The highest power factor is sought among the dopings of 10¹⁷ to 10²¹ per cm³ that give the coefficient the carriers' own sign, and leave the Fermi level within 0.5 eV of the gap. At 900 K it is still rising at one of those limits.", "The remaining notes are on the crystal's structure and ground state.", "An estimate puts this formula's other structure higher. It rests on a stored DFT result in the DFT code's r²SCAN+D4, shifted by a fit to the scale of the DFT code's r²SCAN+rVV10. Only the shift depends on a structure that a learned potential relaxed."]}, "run_times": {"this_property": ["r²SCAN single point, 2 runs (28 atoms): 12 s (24 k-points) and 58 s (96 k-points) on 4 vCPUs (Intel Xeon).", "r²SCAN single point with band energies, 3 runs (28 atoms, 24 k-points): from 66 s (bands at 51 k-points) to 98 s (bands at 32 k-points) on 4 vCPUs, summing to 4.0 min.", "r²SCAN+SOC single point with band energies, 5 runs (28 atoms, 24 k-points): from 37 s (bands at 35 k-points) to 88 s (bands at 103 k-points) on 16 vCPUs (AMD EPYC), summing to 6.0 min.", "r²SCAN+SOC single point with band energies, 13 runs (28 atoms, 24 k-points): from 1.9 min (bands at 144 k-points) to 7.6 min (bands at 145 k-points) on 16 vCPUs (Intel Xeon), summing to 50 min.", "BoltzTraP2, band interpolation and Boltzmann transport, 3 runs (28 atoms, 20 bands): from 33 s (1,141 irreducible k-points) to 3.3 min (2,249 irreducible k-points) on 4 vCPUs (AMD EPYC), summing to 5.1 min.", "Together these used 16 vCPU-hours."]}}